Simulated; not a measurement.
{"material": "amorphous SiO₂/largely crystalline HfO₂ with an oxide layer of 75% Al and 25% Ce", "family": "dipole layers between amorphous silica and largely crystalline hafnia", "design": {"dopant": "Al", "codopant": "Ce", "share": 25}, "added_cations_1e14_per_cm2": {"Al": 5.44, "Ce": 1.81}, "method": "Learned potentials made this structure. NEP89 quenched the two films, and PET-MAD relaxed them, and then, with every mass set to 25 u, melted the middle of the stack at 5000 K, held it at 3200 K for 4.5 ps, cooled it to 1400 K in 9 ps and then to 100 K, and relaxed it. r²SCAN at 500 eV (PAW, Γ point, dipole correction) then relaxed it for up to 12 steps, towards 0.12 eV/Å. Atoms tagged 0 stayed where the potentials put them, and those tagged 2 moved as one body. The undoped stacks' and crystalline oxides' values were calculated beforehand in the DFT code, with the same PAW files. A threshold shift is the vacuum step of a blank, which is the same stack with a layer of HfO₂, less this stack's.", "check_against_measurements": "This method missed its check: for six elements, differences between mean shifts were 0.32 V off, where 0.25 was allowed and predicting no change gives 0.44. That supports a large change's direction, and not its size. The other quantities are unchecked. Measured with Al alone, in other stacks: +40 mV for each 10¹⁴/cm² (Suarez-Segovia et al., IEEE Electron Device Letters), and +0.12 V for 0.56 nm of its oxide (Zheng et al., IEEE Transactions on Electron Devices, 2022). No measured shift was compared for Ce.", "limits": "There is no silicon channel, gate metal or fixed charge, and the layer was put at the interface by hand. The potentials have no explicit long-range electrostatics. PET-MAD's energies favour large dipoles more than r²SCAN's do, so it probably exaggerates differences between layers. The slab's free faces can set its gap. The melt's height is fixed by an assumed volume for each oxide, which the added thickness mostly repeats.", "note": "This is one small glass. Its step scatters from glass to glass by 0.6 to 1.2 V, depending on the layer, so only the mean of many is a prediction. A state's shares are as the DFT code divides it among the atoms, and another division would give other shares.", "zero_of_the_shifts": "The blank only adds HfO₂ to HfO₂, which should shift nothing, yet its vacuum step lies 0.26 ± 0.05 V from that of the stack with no layer, for an unknown cause. So the zero of these shifts is unsure by about that much, and those from the blank were mostly more negative than the measured ones. This layer's mean shift is negative from the blank and positive from the stack with no layer, so the calculation doesn't show which way it moves a threshold.", "threshold_shift_of_all_cells_V": {"mean": -0.021, "standard_error": 0.073, "cells": 122, "mean_from_the_stack_with_no_layer": 0.248}, "r2SCAN": {"vacuum_step_hafnia_less_silica_eV": -1.427, "slab_gap_eV": 1.211, "highest_filled_state_shares": {"Si": 0.0, "O": 0.96, "Hf": 0.04, "Al": 0.0, "Ce": 0.0}, "lowest_empty_state_shares": {"Si": 0.0, "O": 0.04, "Hf": 0.0, "Al": 0.0, "Ce": 0.96}, "threshold_shift_V": -0.367, "largest_force_left_eV_per_angstrom": 0.072, "dopants": {"Al": {"effective_coordination_number": 3.92, "oxygen_bond_angstrom": 1.77, "share_of_its_oxygens_on_Si": 0.1, "share_of_its_oxygens_on_Hf": 0.75}, "Ce": {"effective_coordination_number": 4.19, "oxygen_bond_angstrom": 2.21, "share_of_its_oxygens_on_Si": 0.3, "share_of_its_oxygens_on_Hf": 0.7}}, "Si_O_Si_bridges": 44, "oxygens_on_one_Si": 8, "O_O_bonds": 0}, "structure_from_the_learned_potentials": {"cell_angstrom": [10.5, 10.5, 29.0], "elements": "Si O O Si O O Si O O O O O O O O O O O Si Si O Si O O O O Si Si O O Si O O Si Si O Si O Si Si O O O O Si Si O O O O O O O Si Si O O O Si Si Si O O Si O O O Si O O O Si O O O O Hf O O O O Hf O O O O Hf O O O O O O Hf O Hf O O Hf O O O O Hf Hf Hf Hf Hf O Hf Hf Hf Hf O Hf Hf Hf O Hf O O O O Hf O Hf O O O O O O O O O O Hf O O Hf O Hf O O O O O Al O O O Al Ce O O Al Al Al O O Ce O O Al O", "tags": "001001101000110110010000100110111011001001111000011011011100100101110101111211211112112222121222212212221121211121221122111221112212122211222112111111111111111111111", "positions_angstrom": [[9.808, 4.388, 6.266], [6.827, 3.411, 8.059], [9.711, 6.684, 12.285], [0.954, 9.727, 6.713], [6.502, 7.398, 5.717], [4.737, 6.74, 10.275], [2.981, 4.491, 9.44], [2.878, 5.903, 8.621], [8.558, 7.446, 10.057], [0.759, 0.532, 5.727], [5.803, 4.938, 6.269], [9.678, 7.114, 7.721], [4.487, 6.062, 12.995], [4.605, 0.075, 11.3], [9.866, 4.404, 7.88], [3.017, 8.396, 9.342], [9.215, 1.433, 12.194], [4.779, 7.23, 7.554], [6.358, 0.833, 6.701], [8.82, 0.031, 11.415], [8.28, 4.0, 5.871], [10.03, 7.358, 6.158], [0.396, 3.266, 5.773], [7.738, 0.859, 7.6], [6.102, 4.048, 10.733], [0.888, 8.255, 6.032], [6.811, 3.658, 6.463], [9.955, 6.916, 10.732], [2.079, 9.916, 11.296], [4.859, 0.7, 7.417], [0.05, 4.157, 9.304], [2.667, 7.392, 11.769], [6.219, 1.932, 12.294], [3.263, 0.778, 7.851], [5.8, 3.243, 9.333], [3.155, 4.845, 11.02], [3.914, 7.117, 8.897], [10.159, 9.804, 7.735], [6.011, 0.83, 11.142], [6.037, 6.415, 6.912], [4.265, 3.652, 8.878], [0.192, 3.611, 12.708], [5.988, 1.671, 9.747], [1.601, 3.706, 9.19], [3.829, 6.23, 11.577], [0.844, 1.93, 6.578], [7.196, 6.24, 8.071], [6.655, 10.052, 5.72], [10.175, 5.834, 5.591], [2.658, 1.82, 12.056], [10.473, 5.547, 10.097], [2.39, 1.992, 7.141], [0.544, 8.06, 10.377], [3.107, 0.635, 11.014], [7.415, 8.677, 6.114], [9.454, 9.504, 12.5], [9.769, 3.06, 10.204], [3.08, 1.029, 9.447], [9.21, 0.554, 8.247], [8.287, 7.394, 8.489], [2.594, 1.636, 13.698], [6.299, 2.237, 5.856], [8.869, 8.301, 5.47], [2.072, 8.427, 10.671], [10.222, 1.77, 7.777], [8.198, 3.82, 12.203], [7.21, 10.269, 11.321], [6.605, 3.507, 12.208], [7.6, 8.695, 7.756], [9.206, 0.267, 9.851], [2.43, 9.941, 7.381], [9.534, 2.994, 11.798], [7.594, 5.439, 17.716], [6.055, 4.005, 13.608], [6.278, 5.369, 19.906], [6.303, 9.044, 23.519], [10.144, 4.373, 14.467], [0.251, 0.708, 16.844], [2.804, 9.047, 23.521], [8.251, 10.405, 17.233], [9.72, 5.369, 19.869], [9.953, 9.75, 18.015], [8.362, 5.269, 15.087], [4.549, 6.641, 21.516], [8.967, 2.613, 14.868], [0.391, 6.238, 14.588], [4.547, 2.643, 23.093], [9.801, 6.605, 23.478], [1.051, 9.366, 21.708], [2.801, 3.792, 23.53], [9.497, 0.153, 19.738], [6.298, 1.35, 23.464], [3.678, 0.398, 13.91], [2.801, 10.481, 21.987], [1.043, 1.396, 21.508], [6.303, 10.482, 21.991], [4.547, 1.391, 21.507], [3.742, 7.881, 18.424], [9.802, 10.485, 21.994], [9.803, 9.049, 23.525], [1.03, 8.828, 14.5], [4.552, 9.364, 21.702], [8.051, 1.394, 21.511], [4.553, 7.897, 23.097], [4.601, 1.391, 19.089], [7.977, 6.451, 19.451], [1.048, 2.643, 23.098], [9.806, 7.933, 13.802], [6.296, 3.792, 23.52], [4.597, 6.552, 19.5], [7.868, 6.936, 16.248], [1.061, 4.75, 19.178], [8.054, 7.898, 23.098], [3.074, 9.941, 16.483], [6.299, 5.232, 21.997], [2.8, 5.233, 22.003], [1.157, 7.171, 16.246], [2.915, 5.336, 19.835], [1.052, 7.9, 23.103], [9.799, 1.353, 23.468], [6.273, 7.834, 19.406], [3.061, 10.496, 19.495], [6.526, 0.363, 19.792], [9.801, 5.235, 22.004], [8.054, 6.644, 21.516], [2.989, 9.206, 14.718], [1.174, 8.668, 17.82], [6.469, 8.409, 16.486], [8.052, 4.118, 21.71], [8.055, 9.366, 21.705], [5.484, 3.087, 18.899], [2.801, 6.604, 23.474], [3.039, 7.16, 15.394], [2.797, 1.35, 23.458], [1.05, 4.119, 21.716], [6.304, 6.602, 23.468], [6.748, 9.416, 18.192], [3.581, 2.022, 17.349], [4.546, 4.115, 21.705], [8.049, 2.646, 23.098], [9.798, 3.794, 23.53], [1.682, 2.184, 16.614], [6.436, 3.317, 16.333], [1.047, 6.646, 21.52], [3.245, 2.666, 14.788], [0.876, 3.738, 15.771], [7.837, 8.058, 14.344], [2.817, 9.332, 18.164], [1.175, 1.256, 14.395], [5.421, 0.313, 17.553], [1.244, 3.013, 18.397], [6.92, 3.681, 18.06], [9.363, 0.755, 14.891], [4.911, 8.487, 14.266], [5.922, 6.047, 15.504], [8.12, 1.344, 19.711], [4.602, 6.74, 14.584], [6.468, 9.087, 14.797], [0.987, 5.819, 17.591], [8.565, 8.039, 18.332], [5.086, 1.582, 15.69], [8.184, 2.734, 18.755], [6.743, 0.307, 14.83], [6.731, 4.534, 15.089], [9.686, 7.892, 16.056]]}, "structure_after_r2SCAN": {"cell_angstrom": [10.5, 10.5, 29.0], "elements": "Si O O Si O O Si O O O O O O O O O O O Si Si O Si O O O O Si Si O O Si O O Si Si O Si O Si Si O O O O Si Si O O O O O O O Si Si O O O Si Si Si O O Si O O O Si O O O Si O O O O Hf O O O O Hf O O O O Hf O O O O O O Hf O Hf O O Hf O O O O Hf Hf Hf Hf Hf O Hf Hf Hf Hf O Hf Hf Hf O Hf O O O O Hf O Hf O O O O O O O O O O Hf O O Hf O Hf O O O O O Al O O O Al Ce O O Al Al Al O O Ce O O Al O", "tags": "001001101000110110010000100110111011001001111000011011011100100101110101111211211112112222121222212212221121211121221122111221112212122211222112111111111111111111111", "positions_angstrom": [[9.808, 4.388, 6.266], [6.827, 3.411, 8.059], [9.782, 6.74, 12.295], [0.954, 9.727, 6.713], [6.502, 7.398, 5.717], [4.755, 6.771, 10.26], [2.992, 4.5, 9.454], [2.878, 5.903, 8.621], [8.564, 7.446, 10.058], [0.759, 0.532, 5.727], [5.803, 4.938, 6.269], [9.678, 7.114, 7.721], [4.56, 6.229, 12.959], [4.627, 0.14, 11.321], [9.866, 4.404, 7.88], [3.032, 8.413, 9.325], [9.204, 1.539, 12.196], [4.779, 7.23, 7.554], [6.358, 0.833, 6.701], [8.853, 0.133, 11.404], [8.28, 4.0, 5.871], [10.03, 7.358, 6.158], [0.396, 3.266, 5.773], [7.738, 0.859, 7.6], [6.104, 4.128, 10.688], [0.888, 8.255, 6.032], [6.811, 3.658, 6.463], [9.979, 6.952, 10.722], [2.131, 9.943, 11.304], [4.859, 0.7, 7.417], [0.063, 4.188, 9.298], [2.646, 7.4, 11.728], [6.198, 2.062, 12.291], [3.263, 0.778, 7.851], [5.803, 3.269, 9.323], [3.204, 4.869, 11.034], [3.914, 7.117, 8.897], [10.159, 9.804, 7.735], [6.027, 0.908, 11.175], [6.037, 6.415, 6.912], [4.265, 3.652, 8.878], [0.233, 3.714, 12.604], [6.015, 1.709, 9.763], [1.609, 3.719, 9.213], [3.846, 6.283, 11.558], [0.844, 1.93, 6.578], [7.196, 6.24, 8.071], [6.655, 10.052, 5.72], [10.175, 5.834, 5.591], [2.666, 1.937, 11.93], [10.496, 5.577, 10.095], [2.39, 1.992, 7.141], [0.553, 8.105, 10.336], [3.128, 0.679, 10.994], [7.415, 8.677, 6.114], [9.631, 9.59, 12.329], [9.752, 3.09, 10.164], [3.098, 1.036, 9.432], [9.21, 0.554, 8.247], [8.287, 7.394, 8.489], [2.624, 1.903, 13.577], [6.299, 2.237, 5.856], [8.869, 8.301, 5.47], [2.081, 8.462, 10.644], [10.222, 1.77, 7.777], [8.212, 3.944, 12.125], [7.238, 10.367, 11.414], [6.621, 3.625, 12.16], [7.6, 8.695, 7.756], [9.19, 0.327, 9.842], [2.43, 9.941, 7.381], [9.537, 3.082, 11.756], [7.795, 5.81, 17.524], [6.1, 4.147, 13.576], [6.516, 5.748, 19.684], [6.531, 9.459, 23.301], [10.218, 4.701, 14.259], [0.404, 1.045, 16.734], [3.033, 9.461, 23.302], [8.471, 10.72, 16.967], [9.951, 5.765, 19.643], [10.15, 10.068, 17.882], [8.48, 5.652, 14.858], [4.777, 7.056, 21.298], [8.877, 2.993, 14.684], [0.647, 6.453, 14.476], [4.776, 3.058, 22.874], [10.029, 7.02, 23.259], [1.279, 9.78, 21.489], [3.029, 4.206, 23.312], [9.69, 0.548, 19.536], [6.527, 1.765, 23.245], [3.815, 0.768, 13.846], [3.03, 10.896, 21.769], [1.272, 1.81, 21.289], [6.531, 10.896, 21.772], [4.775, 1.805, 21.289], [3.958, 8.29, 18.27], [10.03, 10.9, 21.775], [10.031, 9.463, 23.307], [1.205, 9.057, 14.374], [4.78, 9.778, 21.483], [8.28, 1.809, 21.293], [4.781, 8.312, 22.879], [4.808, 1.769, 18.88], [8.213, 6.838, 19.25], [1.277, 3.058, 22.879], [9.979, 8.144, 13.694], [6.524, 4.207, 23.302], [4.816, 6.923, 19.288], [7.989, 7.288, 16.071], [1.301, 5.061, 19.028], [8.282, 8.312, 22.88], [3.173, 10.326, 16.359], [6.528, 5.646, 21.778], [3.028, 5.647, 21.785], [1.349, 7.451, 16.102], [3.142, 5.713, 19.633], [1.28, 8.314, 22.884], [10.027, 1.767, 23.25], [6.485, 8.211, 19.202], [3.25, 10.896, 19.306], [6.746, 0.755, 19.571], [10.029, 5.65, 21.786], [8.283, 7.058, 21.297], [3.118, 9.547, 14.611], [1.341, 8.974, 17.708], [6.596, 8.773, 16.305], [8.28, 4.532, 21.492], [8.283, 9.781, 21.487], [5.665, 3.471, 18.764], [3.03, 7.019, 23.255], [3.239, 7.527, 15.308], [3.025, 1.765, 23.24], [1.278, 4.533, 21.497], [6.532, 7.016, 23.25], [6.914, 9.792, 17.986], [3.804, 2.419, 17.109], [4.775, 4.529, 21.487], [8.278, 3.06, 22.879], [10.027, 4.209, 23.311], [1.829, 2.501, 16.452], [6.558, 3.714, 16.221], [1.275, 7.061, 21.301], [3.209, 3.024, 14.61], [0.747, 3.9, 15.65], [8.004, 8.442, 14.209], [2.972, 9.692, 18.023], [1.246, 1.439, 14.282], [5.628, 0.714, 17.33], [1.505, 3.322, 18.253], [7.085, 4.083, 17.924], [9.362, 1.171, 14.946], [5.049, 8.823, 14.078], [6.079, 6.391, 15.332], [8.322, 1.744, 19.507], [4.744, 7.085, 14.444], [6.605, 9.435, 14.611], [1.317, 6.061, 17.402], [8.75, 8.443, 18.149], [5.22, 2.022, 15.458], [8.378, 3.1, 18.509], [6.894, 0.654, 14.695], [6.876, 4.867, 14.93], [9.856, 8.097, 15.892]]}, "run_times": ["melt and quench of 2 cells with the learned potential PET-MAD, 64 runs (165 atoms): 2,062 to 5,563 s each on 4 vCPUs (AMD EPYC, Intel Xeon).", "r²SCAN relaxation, 128 runs (165 atoms): 349 to 7,947 s each on 16 vCPUs (AMD EPYC, Intel Xeon).", "HSE06 single point, 4 runs (165 atoms): 695 to 924 s each on 16 vCPUs (AMD EPYC)."]}